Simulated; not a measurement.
{"material": "amorphous La₀.₅Y₀.₅O₀.₉₁N₀.₃₉ on GaN", "family": "amorphous insulators on GaN and silicon carbide", "design": {"channel": "GaN", "host": "La", "guest": "Y", "share": 0.5, "nitrogen": 0.3}, "what": "one periodic stack of amorphous La₀.₅Y₀.₅O₀.₉₁N₀.₃₉ and GaN(0001), with two interfaces", "formula": "Ga120La22Y22H18N140O45", "method": "Quenched from the melt with the learned potential PET-MAD, and partly relaxed in r²SCAN with the channel's inner planes held. The barriers use this stack's line-up, HSE06 edges for the channel, and dielectric-dependent PBE0 edges for the vibrating glass. The channel is two mirrored halves, whose backs are capped with hydrogen and face each other across a gap.", "check_against_measurements": {"summary": "Barriers for holes were compared with 18 photoemission values from three groups, mostly of simple oxides on GaN. A change of insulator within one group's values was 0.63 eV off, against 1.03 eV for predicting no change, but among the metal oxides alone it was hardly better than predicting no change. Barriers for electrons failed the same check (1.6 eV off, no better than no change), and oxynitrides, the interface's own dipole and the other properties are unchecked.", "properties": {"barrier for holes": {"bar": "missed, with an error in a change of 0.63 eV, where 0.5 was allowed and predicting no change gives 1.03", "least_change_taken_as_resolved": "0.65 eV"}}, "failed": {"barrier for electrons": "an error in a change of 1.63 eV, against a bar of 0.50 and 1.60 for predicting no change"}}, "known_limit": "Against 12 measured cases on GaN and SiC, ten of this method's conduction edges were within about 0.8 eV, as often high as low. MgO's was about 3 eV too low, and that of an oxide of Al and Ti 1.5 eV too high. So a change in the barrier for electrons between insulators was no better than predicting none.", "caveats": ["By our own rule, a cell is partly crystallised if its cations' strongest Bragg peak is over half a perfect crystal's. Glassy ones have 0.15 to 0.4 of it, and some lie between.", "The hybrid's gaps of these glasses can miss those of real films by about 2 eV either way. Silica's is 9.9 eV against a measured 8.9 (Afanas'ev and Stesmans, 2000), and MgO's barriers on GaN are 2.3 eV for holes and 0.1 for electrons, against a measured 1.2 and 2.8 (Supardan and colleagues, 2019)."], "against_photoemission": "This very pair wasn't compared. In the check's La₂O₃ on GaN, the barrier for holes is 0.97 eV below one group's measured value. Nitrogen moves the valence edge, and this design may miss by another amount.", "quench_ps": 13.8, "partly_crystallised": false, "strongest_bragg_peak_of_the_cations": 0.461, "barriers_ev": {"electrons": 0.74, "holes": -0.73}, "r2scan_gap_at_one_k_point_ev": 1.362, "largest_force_left_ev_angstrom": 0.181, "structure_from_learned_potential": {"lattice_angstrom": [[9.567, 5.524, 0.0], [-9.567, 5.524, 0.0], [0.0, 0.0, 49.294]], "sites_fractional": [["Ga", 0.0003, 0.5119, 0.5722], ["Ga", 0.183, 0.8407, 0.5715], ["Ga", 0.9979, 0.9938, 0.5705], ["Ga", 0.1713, 0.3428, 0.5632], ["Ga", 0.3269, 0.6534, 0.572], ["Ga", 0.3332, 0.1785, 0.5721], ["Ga", 0.5147, 0.5065, 0.5711], ["Ga", 0.6623, 0.8467, 0.5707], ["Ga", 0.506, 0.9958, 0.5637], ["Ga", 0.6607, 0.3228, 0.5713], ["Ga", 0.8348, 0.6689, 0.5615], ["Ga", 0.8465, 0.1738, 0.5697], ["N", 0.1681, 0.6694, 0.5572], ["N", 0.3421, 0.013, 0.5572], ["N", 0.1622, 0.1662, 0.557], ["N", 0.3463, 0.4999, 0.5551], ["N", 0.488, 0.8218, 0.5545], ["N", 0.5028, 0.3352, 0.5572], ["N", 0.6717, 0.68, 0.5565], ["N", 0.8377, 0.0031, 0.5564], ["N", 0.6749, 0.1661, 0.556], ["N", 0.8265, 0.495, 0.5569], ["N", 0.0097, 0.8335, 0.5566], ["N", 0.0052, 0.3477, 0.5559], ["Ga", 0.1673, 0.6669, 0.5175], ["Ga", 0.3334, 0.0018, 0.5167], ["Ga", 0.1663, 0.1655, 0.5164], ["Ga", 0.3365, 0.502, 0.5158], ["Ga", 0.4981, 0.8303, 0.5156], ["Ga", 0.5001, 0.3336, 0.5174], ["Ga", 0.6647, 0.6682, 0.5161], ["Ga", 0.8337, 0.0001, 0.5169], ["Ga", 0.6687, 0.1677, 0.5161], ["Ga", 0.8327, 0.4969, 0.5163], ["Ga", 0.0036, 0.8354, 0.516], ["Ga", 0.9995, 0.3354, 0.516], ["N", 0.0, 0.5, 0.5035], ["N", 0.1667, 0.8333, 0.5035], ["N", 0.0, 0.0, 0.5035], ["N", 0.1667, 0.3333, 0.5035], ["N", 0.3333, 0.6667, 0.5035], ["N", 0.3333, 0.1667, 0.5035], ["N", 0.5, 0.5, 0.5035], ["N", 0.6667, 0.8333, 0.5035], ["N", 0.5, 0.0, 0.5035], ["N", 0.6667, 0.3333, 0.5035], ["N", 0.8333, 0.6667, 0.5035], ["N", 0.8333, 0.1667, 0.5035], ["Ga", 0.0, 0.5, 0.4638], ["Ga", 0.1667, 0.8333, 0.4638], ["Ga", 0.0, 0.0, 0.4638], ["Ga", 0.1667, 0.3333, 0.4638], ["Ga", 0.3333, 0.6667, 0.4638], ["Ga", 0.3333, 0.1667, 0.4638], ["Ga", 0.5, 0.5, 0.4638], ["Ga", 0.6667, 0.8333, 0.4638], ["Ga", 0.5, 0.0, 0.4638], ["Ga", 0.6667, 0.3333, 0.4638], ["Ga", 0.8333, 0.6667, 0.4638], ["Ga", 0.8333, 0.1667, 0.4638], ["N", 0.1667, 0.6667, 0.4508], ["N", 0.3333, 1.0, 0.4508], ["N", 0.1667, 0.1667, 0.4508], ["N", 0.3333, 0.5, 0.4508], ["N", 0.5, 0.8333, 0.4508], ["N", 0.5, 0.3333, 0.4508], ["N", 0.6667, 0.6667, 0.4508], ["N", 0.8333, 1.0, 0.4508], ["N", 0.6667, 0.1667, 0.4508], ["N", 0.8333, 0.5, 0.4508], ["N", 0.0, 0.8333, 0.4508], ["N", 1.0, 0.3333, 0.4508], ["Ga", 0.1667, 0.6667, 0.4111], ["Ga", 0.3333, 1.0, 0.4111], ["Ga", 0.1667, 0.1667, 0.4111], ["Ga", 0.3333, 0.5, 0.4111], ["Ga", 0.5, 0.8333, 0.4111], ["Ga", 0.5, 0.3333, 0.4111], ["Ga", 0.6667, 0.6667, 0.4111], ["Ga", 0.8333, 1.0, 0.4111], ["Ga", 0.6667, 0.1667, 0.4111], ["Ga", 0.8333, 0.5, 0.4111], ["Ga", 0.0, 0.8333, 0.4111], ["Ga", 1.0, 0.3333, 0.4111], ["N", 0.0, 0.5, 0.3981], ["N", 0.1667, 0.8333, 0.3981], ["N", 0.0, 0.0, 0.3981], ["N", 0.1667, 0.3333, 0.3981], ["N", 0.3333, 0.6667, 0.3981], ["N", 0.3333, 0.1667, 0.3981], ["N", 0.5, 0.5, 0.3981], ["N", 0.6667, 0.8333, 0.3981], ["N", 0.5, 0.0, 0.3981], ["N", 0.6667, 0.3333, 0.3981], ["N", 0.8333, 0.6667, 0.3981], ["N", 0.8333, 0.1667, 0.3981], ["Ga", 0.0, 0.5, 0.3584], ["Ga", 0.1667, 0.8333, 0.3584], ["Ga", 0.0, 0.0, 0.3584], ["Ga", 0.1667, 0.3333, 0.3584], ["Ga", 0.3333, 0.6667, 0.3584], ["Ga", 0.3333, 0.1667, 0.3584], ["Ga", 0.5, 0.5, 0.3584], ["Ga", 0.6667, 0.8333, 0.3584], ["Ga", 0.5, 0.0, 0.3584], ["Ga", 0.6667, 0.3333, 0.3584], ["Ga", 0.8333, 0.6667, 0.3584], ["Ga", 0.8333, 0.1667, 0.3584], ["N", 0.1667, 0.6667, 0.3455], ["N", 0.3333, 1.0, 0.3455], ["N", 0.1667, 0.1667, 0.3455], ["N", 0.3333, 0.5, 0.3455], ["N", 0.5, 0.8333, 0.3455], ["N", 0.5, 0.3333, 0.3455], ["N", 0.6667, 0.6667, 0.3455], ["N", 0.8333, 1.0, 0.3455], ["N", 0.6667, 0.1667, 0.3455], ["N", 0.8333, 0.5, 0.3455], ["N", 0.0, 0.8333, 0.3455], ["N", 1.0, 0.3333, 0.3455], ["H", 0.3333, 1.0, 0.3248], ["H", 0.1667, 0.1667, 0.3248], ["H", 0.3333, 0.5, 0.3248], ["H", 0.5, 0.8333, 0.3248], ["H", 0.6667, 0.6667, 0.3248], ["H", 0.6667, 0.1667, 0.3248], ["H", 0.8333, 0.5, 0.3248], ["H", 0.0, 0.8333, 0.3248], ["H", 1.0, 0.3333, 0.3248], ["Ga", 0.0102, 0.5197, 0.9976], ["Ga", 0.1606, 0.8305, 0.0028], ["Ga", 0.0062, 0.9869, 0.9974], ["Ga", 0.1613, 0.3263, 0.0061], ["Ga", 0.3413, 0.6635, 1.0], ["Ga", 0.337, 0.1779, 0.9982], ["Ga", 0.4992, 0.4928, 0.0067], ["Ga", 0.6731, 0.8504, 0.9993], ["Ga", 0.4815, 0.9868, 0.9979], ["Ga", 0.6793, 0.3219, 0.9971], ["Ga", 0.8162, 0.6529, 0.9994], ["Ga", 0.8438, 0.1687, 0.9976], ["N", 0.1794, 0.6732, 0.0136], ["N", 0.3265, 0.0036, 0.0122], ["N", 0.1636, 0.1611, 0.0134], ["N", 0.3312, 0.4929, 0.014], ["N", 0.5005, 0.8337, 0.0127], ["N", 0.5135, 0.333, 0.0134], ["N", 0.6595, 0.6712, 0.0125], ["N", 0.846, 0.0035, 0.0121], ["N", 0.664, 0.1503, 0.0113], ["N", 0.8334, 0.4956, 0.0123], ["N", 0.9886, 0.8164, 0.0139], ["N", 0.0023, 0.3438, 0.0122], ["Ga", 0.1676, 0.6667, 0.0531], ["Ga", 0.3335, 0.0009, 0.0526], ["Ga", 0.166, 0.1639, 0.0531], ["Ga", 0.3329, 0.5004, 0.0544], ["Ga", 0.5007, 0.8344, 0.0525], ["Ga", 0.5023, 0.3312, 0.0532], ["Ga", 0.668, 0.6696, 0.0532], ["Ga", 0.8358, 0.0013, 0.052], ["Ga", 0.6662, 0.1641, 0.0515], ["Ga", 0.8329, 0.499, 0.052], ["Ga", 0.9982, 0.8316, 0.0532], ["Ga", 0.998, 0.3347, 0.0527], ["N", 0.0, 0.5, 0.0657], ["N", 0.1667, 0.8333, 0.0657], ["N", 0.0, 0.0, 0.0657], ["N", 0.1667, 0.3333, 0.0657], ["N", 0.3333, 0.6667, 0.0657], ["N", 0.3333, 0.1667, 0.0657], ["N", 0.5, 0.5, 0.0657], ["N", 0.6667, 0.8333, 0.0657], ["N", 0.5, 0.0, 0.0657], ["N", 0.6667, 0.3333, 0.0657], ["N", 0.8333, 0.6667, 0.0657], ["N", 0.8333, 0.1667, 0.0657], ["Ga", 0.0, 0.5, 0.1054], ["Ga", 0.1667, 0.8333, 0.1054], ["Ga", 0.0, 0.0, 0.1054], ["Ga", 0.1667, 0.3333, 0.1054], ["Ga", 0.3333, 0.6667, 0.1054], ["Ga", 0.3333, 0.1667, 0.1054], ["Ga", 0.5, 0.5, 0.1054], ["Ga", 0.6667, 0.8333, 0.1054], ["Ga", 0.5, 0.0, 0.1054], ["Ga", 0.6667, 0.3333, 0.1054], ["Ga", 0.8333, 0.6667, 0.1054], ["Ga", 0.8333, 0.1667, 0.1054], ["N", 0.1667, 0.6667, 0.1184], ["N", 0.3333, 1.0, 0.1184], ["N", 0.1667, 0.1667, 0.1184], ["N", 0.3333, 0.5, 0.1184], ["N", 0.5, 0.8333, 0.1184], ["N", 0.5, 0.3333, 0.1184], ["N", 0.6667, 0.6667, 0.1184], ["N", 0.8333, 1.0, 0.1184], ["N", 0.6667, 0.1667, 0.1184], ["N", 0.8333, 0.5, 0.1184], ["N", 0.0, 0.8333, 0.1184], ["N", 1.0, 0.3333, 0.1184], ["Ga", 0.1667, 0.6667, 0.1581], ["Ga", 0.3333, 1.0, 0.1581], ["Ga", 0.1667, 0.1667, 0.1581], ["Ga", 0.3333, 0.5, 0.1581], ["Ga", 0.5, 0.8333, 0.1581], ["Ga", 0.5, 0.3333, 0.1581], ["Ga", 0.6667, 0.6667, 0.1581], ["Ga", 0.8333, 1.0, 0.1581], ["Ga", 0.6667, 0.1667, 0.1581], ["Ga", 0.8333, 0.5, 0.1581], ["Ga", 0.0, 0.8333, 0.1581], ["Ga", 1.0, 0.3333, 0.1581], ["N", 0.0, 0.5, 0.171], ["N", 0.1667, 0.8333, 0.171], ["N", 0.0, 0.0, 0.171], ["N", 0.1667, 0.3333, 0.171], ["N", 0.3333, 0.6667, 0.171], ["N", 0.3333, 0.1667, 0.171], ["N", 0.5, 0.5, 0.171], ["N", 0.6667, 0.8333, 0.171], ["N", 0.5, 0.0, 0.171], ["N", 0.6667, 0.3333, 0.171], ["N", 0.8333, 0.6667, 0.171], ["N", 0.8333, 0.1667, 0.171], ["Ga", 0.0, 0.5, 0.2108], ["Ga", 0.1667, 0.8333, 0.2108], ["Ga", 0.0, 0.0, 0.2108], ["Ga", 0.1667, 0.3333, 0.2108], ["Ga", 0.3333, 0.6667, 0.2108], ["Ga", 0.3333, 0.1667, 0.2108], ["Ga", 0.5, 0.5, 0.2108], ["Ga", 0.6667, 0.8333, 0.2108], ["Ga", 0.5, 0.0, 0.2108], ["Ga", 0.6667, 0.3333, 0.2108], ["Ga", 0.8333, 0.6667, 0.2108], ["Ga", 0.8333, 0.1667, 0.2108], ["N", 0.1667, 0.6667, 0.2237], ["N", 0.3333, 1.0, 0.2237], ["N", 0.1667, 0.1667, 0.2237], ["N", 0.3333, 0.5, 0.2237], ["N", 0.5, 0.8333, 0.2237], ["N", 0.5, 0.3333, 0.2237], ["N", 0.6667, 0.6667, 0.2237], ["N", 0.8333, 1.0, 0.2237], ["N", 0.6667, 0.1667, 0.2237], ["N", 0.8333, 0.5, 0.2237], ["N", 0.0, 0.8333, 0.2237], ["N", 1.0, 0.3333, 0.2237], ["H", 0.3333, 1.0, 0.2444], ["H", 0.1667, 0.1667, 0.2444], ["H", 0.3333, 0.5, 0.2444], ["H", 0.5, 0.8333, 0.2444], ["H", 0.6667, 0.6667, 0.2444], ["H", 0.6667, 0.1667, 0.2444], ["H", 0.8333, 0.5, 0.2444], ["H", 0.0, 0.8333, 0.2444], ["H", 1.0, 0.3333, 0.2444], ["O", 0.4596, 0.171, 0.913], ["O", 0.9032, 0.9602, 0.8487], ["Y", 0.1314, 0.4102, 0.8255], ["La", 0.7475, 0.4246, 0.7042], ["Y", 0.5221, 0.9969, 0.6292], ["Y", 0.5096, 0.3436, 0.6366], ["N", 0.4066, 0.8011, 0.6549], ["N", 0.3916, 0.4669, 0.6557], ["La", 0.4255, 0.0009, 0.6915], ["La", 0.1239, 0.5581, 0.7498], ["Y", 0.8379, 0.3358, 0.6332], ["O", 0.5462, 0.7664, 0.7149], ["N", 0.9522, 0.6799, 0.8555], ["O", 0.2559, 0.3629, 0.8585], ["N", 0.2858, 0.573, 0.607], ["Y", 0.3979, 0.5857, 0.8757], ["O", 0.1257, 0.4795, 0.9102], ["O", 0.151, 0.6285, 0.7038], ["N", 0.2191, 0.3865, 0.7225], ["La", 0.7598, 0.8486, 0.696], ["La", 0.7263, 0.5763, 0.8759], ["N", 0.0449, 0.5934, 0.9612], ["N", 0.6252, 0.901, 0.6049], ["La", 0.3573, 0.7929, 0.8136], ["La", 0.6488, 0.2233, 0.7613], ["La", 0.9141, 0.1213, 0.7591], ["O", 0.4025, 0.1035, 0.6532], ["N", 0.6987, 0.2884, 0.959], ["O", 0.6291, 0.9861, 0.8404], ["O", 0.5444, 0.2093, 0.7149], ["N", 0.3437, 0.8129, 0.7637], ["N", 0.5809, 0.3581, 0.8514], ["La", 0.0561, 0.9178, 0.8754], ["Y", 0.945, 0.7154, 0.9391], ["La", 0.6151, 0.0768, 0.9359], ["O", 0.9674, 0.5432, 0.6084], ["O", 0.8784, 0.3311, 0.7328], ["N", 0.0644, 0.7925, 0.6564], ["Y", 0.2221, 0.9137, 0.7605], ["La", 0.7107, 0.923, 0.8778], ["O", 0.1509, 0.8145, 0.9153], ["O", 0.6014, 0.6861, 0.8545], ["O", 0.1524, 0.8814, 0.8037], ["O", 0.0618, 0.1437, 0.6523], ["N", 0.8231, 0.1302, 0.9053], ["Y", 0.1724, 0.0086, 0.6352], ["Y", 0.2448, 0.0534, 0.9371], ["O", 0.238, 0.972, 0.7156], ["O", 0.6349, 0.2681, 0.6077], ["La", 0.5781, 0.6871, 0.94], ["O", 0.7448, 0.6155, 0.9631], ["O", 0.4984, 0.4859, 0.903], ["O", 0.7232, 0.3509, 0.8017], ["Y", 0.5534, 0.8343, 0.7574], ["Y", 0.3818, 0.2582, 0.8786], ["O", 0.2599, 0.0797, 0.853], ["La", 0.3455, 0.5914, 0.6923], ["N", 0.7325, 0.4416, 0.6576], ["O", 0.2552, 0.6305, 0.8515], ["N", 0.1227, 0.1175, 0.9069], ["Y", 0.0615, 0.764, 0.7023], ["Y", 0.2582, 0.7093, 0.9374], ["Y", 0.8468, 0.0215, 0.63], ["O", 0.7244, 0.1143, 0.6519], ["La", 0.7318, 0.8436, 0.8136], ["O", 0.791, 0.8626, 0.7617], ["O", 0.7374, 0.7994, 0.6499], ["O", 0.3098, 0.2145, 0.6085], ["Y", 0.1971, 0.3595, 0.631], ["Y", 0.9203, 0.0278, 0.9372], ["Y", 0.7997, 0.6731, 0.7533], ["O", 0.9059, 0.1946, 0.9618], ["O", 0.9092, 0.2133, 0.6053], ["O", 0.9027, 0.0622, 0.7129], ["La", 0.023, 0.2775, 0.694], ["N", 0.0152, 0.7021, 0.7522], ["N", 0.6932, 0.0531, 0.7727], ["O", 0.5073, 0.7263, 0.7975], ["O", 0.3742, 0.6423, 0.9638], ["O", 0.4069, 0.9334, 0.9612], ["O", 0.7574, 0.6424, 0.7991], ["O", 0.9815, 0.948, 0.6071], ["La", 0.3806, 0.2904, 0.7344], ["O", 0.6198, 0.4574, 0.7442], ["O", 0.8158, 0.8072, 0.9111], ["N", 0.0365, 0.9394, 0.9616], ["O", 0.4724, 0.7597, 0.9074], ["La", 0.722, 0.2368, 0.843], ["O", 0.5801, 0.5326, 0.607], ["Y", 0.1815, 0.6785, 0.6355], ["La", 0.5633, 0.4223, 0.8077], ["La", 0.5609, 0.3744, 0.9415], ["Y", 0.0529, 0.2673, 0.8879], ["O", 0.0653, 0.428, 0.6536], ["La", 0.847, 0.6671, 0.6357], ["Y", 0.9223, 0.3887, 0.9385], ["O", 0.864, 0.5193, 0.9096], ["O", 0.8295, 0.685, 0.7067], ["O", 0.2387, 0.8715, 0.6077], ["O", 0.0721, 0.2259, 0.7977], ["O", 0.139, 0.5726, 0.7987], ["N", 0.9622, 0.3653, 0.8538], ["La", 0.192, 0.1082, 0.8117], ["La", 0.971, 0.6465, 0.8096], ["N", 0.3694, 0.1897, 0.7762], ["Y", 0.5045, 0.6768, 0.6298], ["Y", 0.0488, 0.5715, 0.8771], ["N", 0.3556, 0.2438, 0.963], ["O", 0.6904, 0.8977, 0.9613]]}, "structure_after_r2scan": {"lattice_angstrom": [[9.567, 5.524, 0.0], [-9.567, 5.524, 0.0], [0.0, 0.0, 49.294]], "sites_fractional": [["Ga", 0.0011, 0.514, 0.572], ["Ga", 0.1817, 0.8434, 0.5711], ["Ga", 0.9951, 0.9932, 0.5702], ["Ga", 0.17, 0.3398, 0.5636], ["Ga", 0.3234, 0.6544, 0.5717], ["Ga", 0.3335, 0.1766, 0.5718], ["Ga", 0.5121, 0.5088, 0.5706], ["Ga", 0.6593, 0.8504, 0.5702], ["Ga", 0.5159, 0.9918, 0.5696], ["Ga", 0.6581, 0.3213, 0.5708], ["Ga", 0.835, 0.6687, 0.562], ["Ga", 0.8454, 0.1788, 0.5696], ["N", 0.1664, 0.6718, 0.5568], ["N", 0.3482, 0.013, 0.5584], ["N", 0.1613, 0.1643, 0.5567], ["N", 0.3428, 0.4995, 0.5554], ["N", 0.4857, 0.8193, 0.5539], ["N", 0.5019, 0.3374, 0.5571], ["N", 0.6726, 0.6822, 0.5567], ["N", 0.8366, 0.0062, 0.5566], ["N", 0.6738, 0.1665, 0.556], ["N", 0.8257, 0.4948, 0.5566], ["N", 0.0081, 0.8346, 0.5562], ["N", 0.0071, 0.3497, 0.5557], ["Ga", 0.1671, 0.6674, 0.5175], ["Ga", 0.3364, 0.0022, 0.518], ["Ga", 0.1663, 0.1653, 0.5165], ["Ga", 0.3363, 0.5023, 0.5162], ["Ga", 0.4973, 0.8312, 0.5159], ["Ga", 0.5001, 0.3337, 0.5174], ["Ga", 0.6651, 0.6691, 0.5164], ["Ga", 0.8335, 0.0007, 0.517], ["Ga", 0.6672, 0.1663, 0.5168], ["Ga", 0.8323, 0.4966, 0.5165], ["Ga", 0.0035, 0.8353, 0.5162], ["Ga", 0.9996, 0.3356, 0.5162], ["N", 0.0, 0.5, 0.5035], ["N", 0.1667, 0.8333, 0.5035], ["N", 0.0, 0.0, 0.5035], ["N", 0.1667, 0.3333, 0.5035], ["N", 0.3333, 0.6667, 0.5035], ["N", 0.3333, 0.1667, 0.5035], ["N", 0.5, 0.5, 0.5035], ["N", 0.6667, 0.8333, 0.5035], ["N", 0.5, 0.0, 0.5035], ["N", 0.6667, 0.3333, 0.5035], ["N", 0.8333, 0.6667, 0.5035], ["N", 0.8333, 0.1667, 0.5035], ["Ga", 0.0, 0.5, 0.4638], ["Ga", 0.1667, 0.8333, 0.4638], ["Ga", 0.0, 0.0, 0.4638], ["Ga", 0.1667, 0.3333, 0.4638], ["Ga", 0.3333, 0.6667, 0.4638], ["Ga", 0.3333, 0.1667, 0.4638], ["Ga", 0.5, 0.5, 0.4638], ["Ga", 0.6667, 0.8333, 0.4638], ["Ga", 0.5, 0.0, 0.4638], ["Ga", 0.6667, 0.3333, 0.4638], ["Ga", 0.8333, 0.6667, 0.4638], ["Ga", 0.8333, 0.1667, 0.4638], ["N", 0.1667, 0.6667, 0.4508], ["N", 0.3333, 1.0, 0.4508], ["N", 0.1667, 0.1667, 0.4508], ["N", 0.3333, 0.5, 0.4508], ["N", 0.5, 0.8333, 0.4508], ["N", 0.5, 0.3333, 0.4508], ["N", 0.6667, 0.6667, 0.4508], ["N", 0.8333, 1.0, 0.4508], ["N", 0.6667, 0.1667, 0.4508], ["N", 0.8333, 0.5, 0.4508], ["N", 0.0, 0.8333, 0.4508], ["N", 1.0, 0.3333, 0.4508], ["Ga", 0.1667, 0.6667, 0.4111], ["Ga", 0.3333, 1.0, 0.4111], ["Ga", 0.1667, 0.1667, 0.4111], ["Ga", 0.3333, 0.5, 0.4111], ["Ga", 0.5, 0.8333, 0.4111], ["Ga", 0.5, 0.3333, 0.4111], ["Ga", 0.6667, 0.6667, 0.4111], ["Ga", 0.8333, 1.0, 0.4111], ["Ga", 0.6667, 0.1667, 0.4111], ["Ga", 0.8333, 0.5, 0.4111], ["Ga", 0.0, 0.8333, 0.4111], ["Ga", 1.0, 0.3333, 0.4111], ["N", 0.0, 0.5, 0.3981], ["N", 0.1667, 0.8333, 0.3981], ["N", 0.0, 0.0, 0.3981], ["N", 0.1667, 0.3333, 0.3981], ["N", 0.3333, 0.6667, 0.3981], ["N", 0.3333, 0.1667, 0.3981], ["N", 0.5, 0.5, 0.3981], ["N", 0.6667, 0.8333, 0.3981], ["N", 0.5, 0.0, 0.3981], ["N", 0.6667, 0.3333, 0.3981], ["N", 0.8333, 0.6667, 0.3981], ["N", 0.8333, 0.1667, 0.3981], ["Ga", 0.0, 0.5, 0.3584], ["Ga", 0.1667, 0.8333, 0.3584], ["Ga", 0.0, 0.0, 0.3584], ["Ga", 0.1667, 0.3333, 0.3584], ["Ga", 0.3333, 0.6667, 0.3584], ["Ga", 0.3333, 0.1667, 0.3584], ["Ga", 0.5, 0.5, 0.3584], ["Ga", 0.6667, 0.8333, 0.3584], ["Ga", 0.5, 0.0, 0.3584], ["Ga", 0.6667, 0.3333, 0.3584], ["Ga", 0.8333, 0.6667, 0.3584], ["Ga", 0.8333, 0.1667, 0.3584], ["N", 0.1667, 0.6667, 0.3455], ["N", 0.3333, 1.0, 0.3455], ["N", 0.1667, 0.1667, 0.3455], ["N", 0.3333, 0.5, 0.3455], ["N", 0.5, 0.8333, 0.3455], ["N", 0.5, 0.3333, 0.3455], ["N", 0.6667, 0.6667, 0.3455], ["N", 0.8333, 1.0, 0.3455], ["N", 0.6667, 0.1667, 0.3455], ["N", 0.8333, 0.5, 0.3455], ["N", 0.0, 0.8333, 0.3455], ["N", 1.0, 0.3333, 0.3455], ["H", 0.3333, 1.0, 0.3248], ["H", 0.1667, 0.1667, 0.3248], ["H", 0.3333, 0.5, 0.3248], ["H", 0.5, 0.8333, 0.3248], ["H", 0.6667, 0.6667, 0.3248], ["H", 0.6667, 0.1667, 0.3248], ["H", 0.8333, 0.5, 0.3248], ["H", 0.0, 0.8333, 0.3248], ["H", 1.0, 0.3333, 0.3248], ["Ga", 0.0039, 0.5139, 0.997], ["Ga", 0.1595, 0.8309, 0.0026], ["Ga", 0.9998, 0.9831, 0.9974], ["Ga", 0.1587, 0.3235, 0.0041], ["Ga", 0.336, 0.662, 0.9995], ["Ga", 0.3322, 0.1745, 0.998], ["Ga", 0.4973, 0.4918, 0.0061], ["Ga", 0.6685, 0.8456, 0.9996], ["Ga", 0.4807, 0.9857, 0.998], ["Ga", 0.6723, 0.3175, 0.9963], ["Ga", 0.8121, 0.6498, 0.9994], ["Ga", 0.842, 0.167, 0.9982], ["N", 0.1736, 0.6704, 0.0129], ["N", 0.3254, 0.0025, 0.0127], ["N", 0.159, 0.1581, 0.0134], ["N", 0.3285, 0.4912, 0.0136], ["N", 0.4965, 0.8305, 0.0129], ["N", 0.5092, 0.3307, 0.0132], ["N", 0.6577, 0.6698, 0.0133], ["N", 0.841, 0.0004, 0.0125], ["N", 0.6627, 0.1496, 0.0115], ["N", 0.8281, 0.4916, 0.0121], ["N", 0.9864, 0.814, 0.0139], ["N", 0.0012, 0.3424, 0.0127], ["Ga", 0.167, 0.6664, 0.0525], ["Ga", 0.3331, 0.0009, 0.0524], ["Ga", 0.1654, 0.1641, 0.0527], ["Ga", 0.332, 0.4997, 0.0537], ["Ga", 0.5001, 0.8339, 0.0523], ["Ga", 0.5022, 0.331, 0.0528], ["Ga", 0.6676, 0.6693, 0.0531], ["Ga", 0.8353, 0.0009, 0.0519], ["Ga", 0.6662, 0.1641, 0.0513], ["Ga", 0.8324, 0.4983, 0.0516], ["Ga", 0.9978, 0.8311, 0.0529], ["Ga", 0.9987, 0.3349, 0.0524], ["N", 0.0, 0.5, 0.0657], ["N", 0.1667, 0.8333, 0.0657], ["N", 0.0, 0.0, 0.0657], ["N", 0.1667, 0.3333, 0.0657], ["N", 0.3333, 0.6667, 0.0657], ["N", 0.3333, 0.1667, 0.0657], ["N", 0.5, 0.5, 0.0657], ["N", 0.6667, 0.8333, 0.0657], ["N", 0.5, 0.0, 0.0657], ["N", 0.6667, 0.3333, 0.0657], ["N", 0.8333, 0.6667, 0.0657], ["N", 0.8333, 0.1667, 0.0657], ["Ga", 0.0, 0.5, 0.1054], ["Ga", 0.1667, 0.8333, 0.1054], ["Ga", 0.0, 0.0, 0.1054], ["Ga", 0.1667, 0.3333, 0.1054], ["Ga", 0.3333, 0.6667, 0.1054], ["Ga", 0.3333, 0.1667, 0.1054], ["Ga", 0.5, 0.5, 0.1054], ["Ga", 0.6667, 0.8333, 0.1054], ["Ga", 0.5, 0.0, 0.1054], ["Ga", 0.6667, 0.3333, 0.1054], ["Ga", 0.8333, 0.6667, 0.1054], ["Ga", 0.8333, 0.1667, 0.1054], ["N", 0.1667, 0.6667, 0.1184], ["N", 0.3333, 1.0, 0.1184], ["N", 0.1667, 0.1667, 0.1184], ["N", 0.3333, 0.5, 0.1184], ["N", 0.5, 0.8333, 0.1184], ["N", 0.5, 0.3333, 0.1184], ["N", 0.6667, 0.6667, 0.1184], ["N", 0.8333, 1.0, 0.1184], ["N", 0.6667, 0.1667, 0.1184], ["N", 0.8333, 0.5, 0.1184], ["N", 0.0, 0.8333, 0.1184], ["N", 1.0, 0.3333, 0.1184], ["Ga", 0.1667, 0.6667, 0.1581], ["Ga", 0.3333, 1.0, 0.1581], ["Ga", 0.1667, 0.1667, 0.1581], ["Ga", 0.3333, 0.5, 0.1581], ["Ga", 0.5, 0.8333, 0.1581], ["Ga", 0.5, 0.3333, 0.1581], ["Ga", 0.6667, 0.6667, 0.1581], ["Ga", 0.8333, 1.0, 0.1581], ["Ga", 0.6667, 0.1667, 0.1581], ["Ga", 0.8333, 0.5, 0.1581], ["Ga", 0.0, 0.8333, 0.1581], ["Ga", 1.0, 0.3333, 0.1581], ["N", 0.0, 0.5, 0.171], ["N", 0.1667, 0.8333, 0.171], ["N", 0.0, 0.0, 0.171], ["N", 0.1667, 0.3333, 0.171], ["N", 0.3333, 0.6667, 0.171], ["N", 0.3333, 0.1667, 0.171], ["N", 0.5, 0.5, 0.171], ["N", 0.6667, 0.8333, 0.171], ["N", 0.5, 0.0, 0.171], ["N", 0.6667, 0.3333, 0.171], ["N", 0.8333, 0.6667, 0.171], ["N", 0.8333, 0.1667, 0.171], ["Ga", 0.0, 0.5, 0.2108], ["Ga", 0.1667, 0.8333, 0.2108], ["Ga", 0.0, 0.0, 0.2108], ["Ga", 0.1667, 0.3333, 0.2108], ["Ga", 0.3333, 0.6667, 0.2108], ["Ga", 0.3333, 0.1667, 0.2108], ["Ga", 0.5, 0.5, 0.2108], ["Ga", 0.6667, 0.8333, 0.2108], ["Ga", 0.5, 0.0, 0.2108], ["Ga", 0.6667, 0.3333, 0.2108], ["Ga", 0.8333, 0.6667, 0.2108], ["Ga", 0.8333, 0.1667, 0.2108], ["N", 0.1667, 0.6667, 0.2237], ["N", 0.3333, 1.0, 0.2237], ["N", 0.1667, 0.1667, 0.2237], ["N", 0.3333, 0.5, 0.2237], ["N", 0.5, 0.8333, 0.2237], ["N", 0.5, 0.3333, 0.2237], ["N", 0.6667, 0.6667, 0.2237], ["N", 0.8333, 1.0, 0.2237], ["N", 0.6667, 0.1667, 0.2237], ["N", 0.8333, 0.5, 0.2237], ["N", 0.0, 0.8333, 0.2237], ["N", 1.0, 0.3333, 0.2237], ["H", 0.3333, 1.0, 0.2444], ["H", 0.1667, 0.1667, 0.2444], ["H", 0.3333, 0.5, 0.2444], ["H", 0.5, 0.8333, 0.2444], ["H", 0.6667, 0.6667, 0.2444], ["H", 0.6667, 0.1667, 0.2444], ["H", 0.8333, 0.5, 0.2444], ["H", 0.0, 0.8333, 0.2444], ["H", 1.0, 0.3333, 0.2444], ["O", 0.4353, 0.1609, 0.9126], ["O", 0.873, 0.961, 0.8521], ["Y", 0.1025, 0.4044, 0.8249], ["La", 0.6939, 0.4329, 0.7002], ["Y", 0.5233, 0.0214, 0.6333], ["Y", 0.499, 0.3552, 0.6346], ["N", 0.3994, 0.8122, 0.6549], ["N", 0.3875, 0.48, 0.6555], ["La", 0.3719, 0.9658, 0.6946], ["La", 0.1169, 0.5852, 0.7489], ["Y", 0.8333, 0.3532, 0.6324], ["O", 0.5099, 0.7955, 0.7154], ["N", 0.9197, 0.6647, 0.8551], ["O", 0.227, 0.3453, 0.8567], ["N", 0.2772, 0.583, 0.6072], ["Y", 0.3652, 0.5682, 0.8758], ["O", 0.1029, 0.4662, 0.9087], ["O", 0.1812, 0.7115, 0.7051], ["N", 0.1712, 0.4123, 0.7218], ["La", 0.7194, 0.8628, 0.6947], ["La", 0.6936, 0.5579, 0.8742], ["N", 0.0228, 0.5738, 0.9603], ["N", 0.6111, 0.9313, 0.6016], ["La", 0.3249, 0.79, 0.8156], ["La", 0.6504, 0.2438, 0.7556], ["La", 0.8946, 0.098, 0.7611], ["O", 0.3897, 0.1028, 0.6536], ["N", 0.6752, 0.2705, 0.9585], ["O", 0.5879, 0.9727, 0.8409], ["O", 0.5036, 0.2024, 0.7148], ["N", 0.3156, 0.8237, 0.7669], ["N", 0.55, 0.3419, 0.8488], ["La", 0.0234, 0.9014, 0.8759], ["Y", 0.923, 0.6995, 0.9384], ["La", 0.5705, 0.0637, 0.9322], ["O", 0.9654, 0.5515, 0.6076], ["O", 0.8414, 0.3616, 0.7228], ["N", 0.0512, 0.8064, 0.6576], ["Y", 0.1918, 0.9237, 0.7631], ["La", 0.679, 0.9171, 0.8783], ["O", 0.1281, 0.8029, 0.9162], ["O", 0.5709, 0.6774, 0.8556], ["O", 0.1073, 0.8784, 0.8048], ["O", 0.0565, 0.151, 0.6491], ["N", 0.801, 0.1227, 0.9075], ["Y", 0.1666, 0.0188, 0.6352], ["Y", 0.2176, 0.0483, 0.9366], ["O", 0.1979, 0.9902, 0.7187], ["O", 0.6287, 0.2695, 0.6075], ["La", 0.5619, 0.6828, 0.9389], ["O", 0.7254, 0.6013, 0.9641], ["O", 0.4704, 0.4701, 0.902], ["O", 0.707, 0.3587, 0.7981], ["Y", 0.5269, 0.8499, 0.759], ["Y", 0.3588, 0.2454, 0.8776], ["O", 0.2306, 0.0587, 0.8551], ["La", 0.3204, 0.5981, 0.6923], ["N", 0.7219, 0.4569, 0.6547], ["O", 0.2226, 0.6146, 0.8518], ["N", 0.0954, 0.106, 0.9073], ["Y", 0.027, 0.7841, 0.7042], ["Y", 0.2292, 0.6823, 0.9353], ["Y", 0.8476, 0.038, 0.6292], ["O", 0.736, 0.1346, 0.6531], ["La", 0.6959, 0.8233, 0.8155], ["O", 0.7487, 0.8533, 0.7634], ["O", 0.7239, 0.8178, 0.648], ["O", 0.3074, 0.2182, 0.6075], ["Y", 0.1856, 0.3717, 0.6328], ["Y", 0.8968, 0.0201, 0.938], ["Y", 0.761, 0.6691, 0.7528], ["O", 0.917, 0.1996, 0.9636], ["O", 0.9087, 0.2298, 0.605], ["O", 0.8822, 0.0645, 0.7134], ["La", 0.9739, 0.2864, 0.6952], ["N", 0.9831, 0.7098, 0.7516], ["N", 0.6835, 0.0716, 0.7699], ["O", 0.4794, 0.7317, 0.798], ["O", 0.3554, 0.6346, 0.9633], ["O", 0.3978, 0.9275, 0.9628], ["O", 0.722, 0.6347, 0.7989], ["O", 0.967, 0.9464, 0.6066], ["La", 0.3383, 0.2679, 0.7339], ["O", 0.5761, 0.452, 0.746], ["O", 0.7881, 0.7925, 0.9119], ["N", 0.0167, 0.9291, 0.9617], ["O", 0.4411, 0.7435, 0.9076], ["La", 0.6932, 0.2234, 0.837], ["O", 0.569, 0.5425, 0.6067], ["Y", 0.1724, 0.6925, 0.6355], ["La", 0.5297, 0.4066, 0.8041], ["La", 0.5443, 0.3677, 0.9405], ["Y", 0.0203, 0.2452, 0.8862], ["O", 0.0651, 0.4506, 0.6554], ["La", 0.8395, 0.6894, 0.6353], ["Y", 0.8972, 0.3665, 0.9376], ["O", 0.8367, 0.5052, 0.9099], ["O", 0.7874, 0.6963, 0.7064], ["O", 0.2163, 0.8734, 0.6078], ["O", 0.0332, 0.212, 0.8001], ["O", 0.1082, 0.5661, 0.7978], ["N", 0.9295, 0.349, 0.8529], ["La", 0.1612, 0.1068, 0.8151], ["La", 0.9357, 0.6354, 0.8084], ["N", 0.3199, 0.1821, 0.7765], ["Y", 0.4904, 0.6865, 0.63], ["Y", 0.0127, 0.5516, 0.8762], ["N", 0.3407, 0.239, 0.9631], ["O", 0.6805, 0.8867, 0.9622]]}, "definitions": "The barrier for holes is the channel's valence edge less the insulator's, and that for electrons is the insulator's conduction edge less the channel's. By our own rule, the glass's valence edge passes over one filled level for every 20 anions, which in oxides usually puts it 0.2 to 0.7 eV under the highest, and with nitrogen can put it further. Its conduction edge passes over up to as many empty levels that are spread over fewer than ten atoms.", "run_times": ["r²SCAN and HSE06 on the channel's crystal (4 atoms): 11 s on 16 vCPUs (Intel Xeon).", "melt, quench and vibrations of the glass with PET-MAD, 6 runs (97 atoms): 1,298 to 1,517 s each on 4 vCPUs (AMD EPYC).", "r²SCAN relaxation of the glass in the DFT code, 6 runs (97 atoms): 218 to 1,048 s each on 16 vCPUs (AMD EPYC, Intel Xeon).", "levels of the glass in the DFT code, once with HSE06 and twice with dielectric-dependent PBE0, 6 runs (97 atoms): 359 to 1,038 s each on 16 vCPUs (Intel Xeon).", "melt and quench of the insulator on the channel with PET-MAD, 10 runs (277 atoms): 1,206 to 1,757 s each on 16 vCPUs (AMD EPYC).", "r²SCAN relaxation of the stack in the DFT code, 10 runs (367 atoms): 575 to 2,028 s each on 16 vCPUs (AMD EPYC, Intel Xeon)."]}